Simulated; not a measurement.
{"formula": "Bi6Cr2O15", "space_group": "Ccc2", "property": "band gap", "method": {"name": "HSE06, without phonons or spin–orbit coupling, but for the values that name the coupling", "program": "dft", "known_error": "We have no test on chromates, and in our tests on 35 oxides of other early transition metals with wide gaps, HSE06 lay 1.0 eV above the measured edge of absorption on average."}, "notes": ["The chromate ion also absorbs light below this gap, by an excitation within the ion, so the gap is no edge of absorption.", "HSE06's band edges were sought on its k-mesh, at points where the ground state's bands lie at or near their edges, and where its own levels pointed to a narrower gap. So a place that symmetry doesn't fix is usually taken from those bands, and is only rough.", "The change that spin–orbit coupling makes to the gap is from HSE06 made self-consistent with it.", "Coordinates of k are in the reciprocal axes of the conventional cell."], "values": {"band_gap_eV": 3.43, "gap_type": "indirect", "valence_top_at": "near k = (0.6, 0, 0)", "conduction_bottom_at": "Γ", "least_direct_gap_eV": 3.49, "least_direct_gap_at": "near k = (0.49, 0, 0)", "band_gap_with_spin_orbit_eV": 3.47, "gap_type_with_spin_orbit": "indirect, but nearly direct", "least_direct_gap_with_spin_orbit_eV": 3.49}, "structure": {"cell": {"a": 12.466, "b": 19.912, "c": 5.921}, "sites": [["Bi", "8d", 0.0993, 0.2015, -0.0005], ["Bi", "8d", 0.1081, 0.0642, 0.3989], ["Bi", "8d", 0.1817, 0.4326, 1], ["Cr", "8d", 0.131, 0.3378, 0.5285], ["O", "4a", 0, 0, 0.2231], ["O", "8d", 0.0104, 0.1568, 0.2768], ["O", "8d", 0.0493, 0.275, 0.5871], ["O", "8d", 0.0679, 0.4088, 0.5349], ["O", "8d", 0.1555, 0.097, 0.0517], ["O", "8d", 0.1867, 0.3279, 0.2794], ["O", "8d", 0.2245, 0.3408, 0.7301], ["O", "8d", 0.2478, 0.4982, 0.2642]], "relaxed_in": "r²SCAN", "starting_structure": "a calculated one from the Materials Project"}, "ground_state": {"method": "r²SCAN", "program": "dft", "energy_above_hull_meV_per_atom": 0, "band_gap_eV": 2.53, "band_gap_with_spin_orbit_eV": 2.57, "magnetic_order": "none"}, "run_times": {"this_property": ["HSE06 single point with band energies, 2 runs (46 atoms, bands at 2 k-points): 55 s (9 k-points) and 84 s (16 k-points) on 32 vCPUs (AMD EPYC).", "HSE06+SOC single point with band energies (46 atoms, 9 k-points, bands at 2 k-points): 10 min on 32 vCPUs (AMD EPYC).", "Together these used 6.6 vCPU-hours."]}}